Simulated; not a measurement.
{"material": "AlN with Mg on 25% of the cation sites and Zr on 25% of the cation sites, with the dopants in quasi-random arrangement 2, stress-free", "wanted": "its permittivity, stiffness and piezoelectric constants", "series": ["AlN with 12 Mg on cation sites and 12 Zr on cation sites, in a cell of 48 formula units, stress-free: the dopants' arrangement changes", "AlN with n Mg on cation sites and n Zr on cation sites, in a cell of 48 formula units, with the dopants in quasi-random arrangement 2, stress-free: the number n changes"], "method": "Plane-wave PAW DFT in our DFT code, at 0 K, in a neutral periodic cell of 48 formula units, Al24Mg12Zr12N48, with a smooth cutoff centred at 570 eV (510 in HSE06). Structures were searched with the learned potential PET-MAD, and relaxed on the forces of r²SCAN+rVV10. The cations are in one fixed quasi-random arrangement. The cell's a and c are relaxed, and it keeps its hexagonal shape. Values in r²SCAN, PBEsol, LDA and HSE06 are each relaxed again in that functional, on its own lattice. Gaps are between the last filled and the first empty level on four k-points that include Γ, after a search for lower electronic states. Optical permittivities and Born charges are by perturbation theory, on k-points that our DFT code refines. The ions' harmonic response, the stiffness and the Berry phases are by finite differences on the k-point (¼, ¼, ¼), and in HSE06 on those four points.", "definitions": "Permittivities are relative and at fixed strain, stiffnesses are at fixed field, and piezoelectric constants are the proper ones. All are those of one domain, with no part from moving walls, hopping defects or a change of phase. Axis 3 is c, from a cation to the anion that it bonds along c, and the tensors are averaged about it. d33f = e33/C33 and e31f = e31 − e33·C13/C33 are a clamped film's, kt² = e33²/(e33² + ε₀·ε33·C33), and the sound speed is the longitudinal one at open circuit. The effective polar frequency is that at which one vibration with all the Born charges' strength would give the ions' part of the permittivity. The shifts are means along axis 3, for a field or a strain along it, and linearity is tested only there. Coordinations are Hoppe's effective ones.", "known_errors": ["Mean errors of r²SCAN+rVV10 against measurements at room temperature, with marks that were set beforehand: undoped wurtzites' stiffness, 5% on 15 values (mark 10%); undoped wurtzites' piezoelectric constants, 17% on 6 values (mark 20%); undoped wurtzites' static permittivity, 8% on 5 values (mark 15%); AlScN's stiffness, 5% on 14 values (mark 10%) and 8% on 6 changes with doping (mark 50%); AlScN's piezoelectric constants e, 10% on 11 values (mark 20%) and 22% on 2 changes with doping (mark 50%); AlScN's piezoelectric constants d, 13% on 7 values (mark 30%); d33 in wurtzite alloys other than AlScN, 57% on 4 values (mark 30%), which misses; their gain in d33, 37% on 6 changes with doping (mark 50%); AlN alloys' coupling, 36% on 7 values (mark 30%) and 65% on 2 changes with doping (mark 50%), which misses; AlN alloys' sound speed, 6% on 5 values (mark 7%) and 20% on 3 changes with doping (mark 50%); AlN alloys' static permittivity, 19% on 8 values (mark 20%); wurtzites' optical permittivity, 12% on 11 values (mark 10%) and 37% on 5 changes with doping (mark 50%), which misses.", "For AlN and its alloys alone, the sizes were off by these amounts: static permittivity −35 to +15% (9 values); constants e −13 to +24% (14 values); constants d −22 to +28% (9 values); coupling −4 to +94% (7 values); stiffness −16 to +14% (19 values); optical permittivity −6 to −3% (3 values).", "Most alloys' measured values are films' or resonators', and laboratories differ by up to about half, so that error may not all be the method's. Strained films, GaN's piezoelectric constants and hosts other than AlN, GaN and ZnO weren't checked against measurements.", "Against denser k-meshes, in three alloys, the semilocal permittivities, stiffnesses and e33 moved by 0.2% at most, and the shears' e by under 2%.", "In 8 polar cells VASP, along our DFT code's patterns of shifts, differed on average by 12.6% in the ions' part of ε33, 1.2% in e33 and 0.3% in C33.", "In 12 nitride alloys, the standard deviation between two or three quasi-random arrangements was 0 to 8% in e33, 1 to 12% in d33f and 0 to 5% in ε33."], "phases": {"wurtzite": {"static_permittivity_33": {"r²SCAN+rVV10": 16.92, "r²SCAN": 16.87, "PBEsol": 18.66, "LDA": 18.42, "HSE06": 17.2}, "static_permittivity_11": {"r²SCAN+rVV10": 9.94, "r²SCAN": 9.97, "PBEsol": 10.59, "LDA": 10.4, "HSE06": 9.77}, "optical_permittivity_33": {"r²SCAN+rVV10": 5.49, "r²SCAN": 5.46, "PBEsol": 6.1, "LDA": 6.04, "HSE06": 5.21}, "optical_permittivity_11": {"r²SCAN+rVV10": 5.24, "r²SCAN": 5.21, "PBEsol": 5.76, "LDA": 5.72, "HSE06": 4.98}, "e33_C_per_m2": {"r²SCAN+rVV10": 3.29, "r²SCAN": 3.21, "PBEsol": 3.52, "LDA": 3.63, "HSE06": 3.35}, "e31_C_per_m2": {"r²SCAN+rVV10": -0.84, "r²SCAN": -0.8, "PBEsol": -0.86, "LDA": -0.91, "HSE06": -0.81}, "e15_C_per_m2": {"r²SCAN+rVV10": -0.22, "r²SCAN": -0.21, "PBEsol": -0.21, "LDA": -0.22, "HSE06": -0.2}, "d33_pm_per_V": {"r²SCAN+rVV10": 44.5, "r²SCAN": 41.8, "PBEsol": 63.2, "LDA": 65.3, "HSE06": 46.6}, "d31_pm_per_V": {"r²SCAN+rVV10": -15.7, "r²SCAN": -14.7, "PBEsol": -21.9, "LDA": -22.7, "HSE06": -16.2}, "d15_pm_per_V": {"r²SCAN+rVV10": -2.2, "r²SCAN": -2.2, "PBEsol": -2.2, "LDA": -2.1, "HSE06": -2.0}, "d33f_pm_per_V": {"r²SCAN+rVV10": 20.15, "r²SCAN": 19.59, "PBEsol": 24.82, "LDA": 24.6, "HSE06": 21.02}, "e31f_C_per_m2": {"r²SCAN+rVV10": -3.39, "r²SCAN": -3.23, "PBEsol": -3.94, "LDA": -4.17, "HSE06": -3.47}, "thickness_coupling_kt2_percent": {"r²SCAN+rVV10": 30.7, "r²SCAN": 29.7, "PBEsol": 34.6, "LDA": 35.4, "HSE06": 31.6}, "C33_GPa": {"r²SCAN+rVV10": 163, "r²SCAN": 164, "PBEsol": 142, "LDA": 148, "HSE06": 159}, "C11_GPa": {"r²SCAN+rVV10": 272, "r²SCAN": 271, "PBEsol": 258, "LDA": 271, "HSE06": 274}, "C12_GPa": {"r²SCAN+rVV10": 142, "r²SCAN": 137, "PBEsol": 140, "LDA": 151, "HSE06": 141}, "C13_GPa": {"r²SCAN+rVV10": 127, "r²SCAN": 124, "PBEsol": 124, "LDA": 132, "HSE06": 126}, "C44_GPa": {"r²SCAN+rVV10": 99, "r²SCAN": 97, "PBEsol": 95, "LDA": 100, "HSE06": 102}, "sound_speed_along_c_km_per_s": {"r²SCAN+rVV10": 7.77, "r²SCAN": 7.76, "PBEsol": 7.45, "LDA": 7.56, "HSE06": 7.73}, "gap_eV": {"r²SCAN+rVV10": 1.94, "r²SCAN": 1.97, "PBEsol": 1.58, "LDA": 1.5, "HSE06": 2.78}, "lattice_constants_A": {"r²SCAN+rVV10": [3.338, 4.977], "r²SCAN": [3.339, 5.003], "PBEsol": [3.352, 4.931], "LDA": [3.331, 4.867], "HSE06": [3.341, 4.965]}, "what_explains_them_in_r²SCAN+rVV10": {"c_over_a": 1.491, "mean_u": 0.4049, "least_and_most_buckling_of_a_column_A": [0.26, 0.64], "volume_per_cation_site_A3": 24.01, "density_g_per_cm3": 3.899, "by_element": {"Zr": {"coordination": 4.0, "bond_A": 2.072, "bader_charge_e": 2.29, "born_charge_11_33_e": [3.85, 4.25], "shift_against_N_pm_per_MV_per_cm": 0.67, "shift_against_N_pm_per_percent_of_strain": 2.6}, "Al": {"coordination": 3.9, "bond_A": 1.909, "bader_charge_e": 2.49, "born_charge_11_33_e": [2.66, 2.82], "shift_against_N_pm_per_MV_per_cm": 0.35, "shift_against_N_pm_per_percent_of_strain": 1.23}, "Mg": {"coordination": 3.9, "bond_A": 2.081, "bader_charge_e": 1.7, "born_charge_11_33_e": [1.85, 2.06], "shift_against_N_pm_per_MV_per_cm": 0.53, "shift_against_N_pm_per_percent_of_strain": 2.05}, "N": {"coordination": 3.7, "bond_A": 1.975, "bader_charge_e": -2.24, "born_charge_11_33_e": [-2.76, -2.99]}}, "largest_shear_stress_that_the_held_shape_leaves_GPa": 0.6, "effective_polar_frequency_11_33_per_cm": [585, 403], "ions'_part_of_the_permittivity_33": {"linear": 11.43, "between fields of ±1 MV/cm": 11.41}, "with_the_ions_clamped": {"e33_C_per_m2": -0.42, "C33_GPa": 342}, "ions'_part_of_e33_C_per_m2": {"linear": 3.71, "between strains of ±0.5%": 3.71}}}}, "changes": {"from": "AlN with Mg on 25% of the cation sites and Zr on 25% of the cation sites, stress-free", "the wurtzite phase's static permittivity along c": {"r²SCAN+rVV10": 1.0, "r²SCAN": 1.11, "PBEsol": 1.02, "LDA": 0.8, "HSE06": 1.15, "methods_agree_on_the_sign": "yes"}, "the wurtzite phase's e33, in C/m²": {"r²SCAN+rVV10": 0.09, "r²SCAN": 0.11, "PBEsol": 0.05, "LDA": 0.02, "HSE06": 0.08, "methods_agree_on_the_sign": "yes"}, "the wurtzite phase's d33 with its plane clamped, in pm/V": {"r²SCAN+rVV10": 0.68, "r²SCAN": 0.88, "PBEsol": 0.17, "LDA": 0.24, "HSE06": 0.46, "methods_agree_on_the_sign": "yes"}, "the wurtzite phase's thickness coupling kt², in %": {"r²SCAN+rVV10": 0.0, "r²SCAN": 0.4, "PBEsol": -0.8, "LDA": -0.6, "HSE06": -0.5, "methods_agree_on_the_sign": "no"}, "the wurtzite phase's C33, in GPa": {"r²SCAN+rVV10": -1, "r²SCAN": -2, "PBEsol": 1, "LDA": 0, "HSE06": 0, "methods_agree_on_the_sign": "too close to tell"}}, "r²SCAN+rVV10_structure_of_the_wurtzite_phase": {"cell_A": [[10.014, 0.0, 0.0], [0.0, 11.563, 0.0], [0.0, 0.0, 9.953]], "fractional_positions": {"Zr": "0.0036 0.0008 0.0013; 0.0012 0.4984 0.9699; 0.0143 0.6678 0.2334; 0.3385 0.9959 0.9829; 0.4961 0.2543 0.9815; 0.4878 0.4279 0.2497; 0.6631 0.1647 0.2561; 0.8397 0.4132 0.2495; 0.6695 0.1719 0.7331; 0.8354 0.7467 0.4798; 0.6641 0.6580 0.7463; 0.8392 0.9162 0.7346", "Al": "0.1598 0.2549 0.0092; 0.0129 0.1662 0.2590; 0.1661 0.4127 0.2606; 0.0115 0.0018 0.5031; 0.1719 0.2548 0.5050; 0.1731 0.4114 0.7496; 0.1737 0.7527 0.0027; 0.1754 0.9214 0.2606; 0.0060 0.4962 0.5187; 0.1753 0.7524 0.5036; 0.1742 0.9144 0.7429; 0.4856 0.2576 0.5125; 0.3178 0.1708 0.7456; 0.4865 0.4223 0.7520; 0.3328 0.6676 0.2582; 0.3202 0.5050 0.5075; 0.3262 0.6689 0.7558; 0.6667 0.9937 0.0069; 0.8420 0.2423 0.0007; 0.8455 0.2512 0.5068; 0.8328 0.4082 0.7522; 0.8269 0.7519 0.0174; 0.6569 0.6630 0.2605; 0.6647 0.4881 0.5080", "Mg": "0.0142 0.1720 0.7457; 0.0140 0.6739 0.7500; 0.3223 0.1643 0.2552; 0.3320 0.0052 0.5059; 0.3235 0.5085 0.9963; 0.4986 0.7464 0.0004; 0.4921 0.9059 0.2628; 0.4881 0.7422 0.4953; 0.4926 0.9116 0.7207; 0.6603 0.9985 0.4949; 0.6680 0.5011 0.9966; 0.8377 0.9249 0.2595", "N": "0.0164 0.0072 0.2061; 0.1543 0.2602 0.1988; 0.0051 0.1689 0.4514; 0.1599 0.4170 0.4530; 0.0160 0.9977 0.6985; 0.1761 0.2613 0.6911; 0.0035 0.1738 0.9553; 0.1665 0.4051 0.9392; 0.0123 0.4917 0.1873; 0.1832 0.7625 0.1957; 0.0132 0.6530 0.4489; 0.1560 0.9097 0.4467; 0.9990 0.4920 0.7160; 0.1800 0.7578 0.6900; 0.9988 0.6823 0.9825; 0.1616 0.9031 0.9363; 0.3224 0.9966 0.1903; 0.4965 0.2570 0.1909; 0.3328 0.1838 0.4587; 0.4930 0.4190 0.4606; 0.3198 0.0119 0.7237; 0.4826 0.2581 0.7133; 0.3147 0.1782 0.9443; 0.4950 0.4233 0.9436; 0.3109 0.5057 0.2075; 0.4979 0.7266 0.2122; 0.3134 0.6563 0.4446; 0.4957 0.9124 0.4692; 0.3262 0.5023 0.6991; 0.4908 0.7309 0.7077; 0.3155 0.6731 0.9412; 0.5151 0.9223 0.9483; 0.6660 0.0018 0.1980; 0.8462 0.2390 0.1970; 0.6648 0.1889 0.4698; 0.8408 0.4157 0.4590; 0.6711 0.0044 0.7014; 0.8435 0.2572 0.6929; 0.6826 0.1603 0.9538; 0.8313 0.3983 0.9487; 0.6713 0.5039 0.2065; 0.8241 0.7441 0.2192; 0.6677 0.6436 0.4550; 0.8477 0.9250 0.4708; 0.6640 0.4759 0.6991; 0.8384 0.7436 0.6871; 0.6864 0.6693 0.9494; 0.8266 0.9103 0.9579"}}, "run_times": ["one phase's search with PET-MAD, and its r²SCAN+rVV10 relaxations in our DFT code, 2 runs (96 atoms): 194 to 461 s each on 8 vCPUs (Intel Xeon).", "r²SCAN+rVV10 relaxations and responses to fields and strains, for 1 phase, in our DFT code (96 atoms): 1,036 s on 16 vCPUs (Intel Xeon).", "the phases relaxed again in r²SCAN, in our DFT code, with steps from PET-MAD (96 atoms): 99 s on 8 vCPUs (Intel Xeon).", "r²SCAN relaxations and responses to fields and strains, for 1 phase, in our DFT code (96 atoms): 1,070 s on 16 vCPUs (Intel Xeon).", "the phases relaxed again in PBEsol, in our DFT code, with steps from PET-MAD (96 atoms): 69 s on 8 vCPUs (Intel Xeon).", "PBEsol relaxations and responses to fields and strains, for 1 phase, in our DFT code (96 atoms): 362 s on 16 vCPUs (AMD EPYC).", "the phases relaxed again in LDA, in our DFT code, with steps from PET-MAD (96 atoms): 132 s on 8 vCPUs (Intel Xeon).", "LDA relaxations and responses to fields and strains, for 1 phase, in our DFT code (96 atoms): 379 s on 16 vCPUs (AMD EPYC).", "HSE06 relaxations and responses to fields and strains, for 1 phase, in our DFT code (96 atoms): 4,810 s on 16 vCPUs (AMD EPYC)."]}